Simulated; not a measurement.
{"formula": "Cs2CdMnCl6", "space_group": "Fm-3m", "property": "effective masses", "method": {"name": "r²SCAN+U+rVV10 without spin–orbit coupling or phonons, as the bare bands' conductivity masses, averaged over each edge's carriers at 300 K", "program": "The DFT code and BoltzTraP2 26.3.1", "known_error": "We have no test on magnets, whose masses depend strongly on the functional and the U."}, "notes": ["The distance to the next band is the least at one k-point, among the states within 0.1 eV of the edge.", "The masses are averaged over magnetic domains.", "The moments are held in their order, which a real crystal may have lost at 300 K. Another order, even of nearly the same energy, can halve or double a heavy mass.", "These masses can depend strongly on the U, and with the same U two codes differed by a quarter in one of our tests. Real carriers in such a crystal may hop as small polarons, which are left out.", "The remaining notes are on the crystal's structure and ground state.", "In our tests on five chlorides and bromides, the gap in r²SCAN with a U was up to 1.5 eV too narrow.", "r²SCAN+U+rVV10 can choose the wrong magnetic order, or give one to a crystal that really has none."], "values": {"electron_mass_mₑ": 0.35, "electron_density_of_states_mass_mₑ": 0.34, "effective_density_of_conduction_states_at_300_K_per_cm3": 5e+18, "distance_to_the_next_conduction_band_of_its_spin_eV": 1.18, "hole_mass_mₑ": 0.72, "hole_density_of_states_mass_mₑ": 1.6, "effective_density_of_valence_states_at_300_K_per_cm3": 4.9e+19, "distance_to_the_next_valence_band_of_its_spin_eV": 0.49}, "structure": {"cell": {"a": 10.301}, "sites": [["Cs", "8c", 0.25, 0.25, 0.25], ["Cd", "4a", 0, 0, 0], ["Mn", "4b", 0.5, 0.5, 0.5], ["Cl", "24e", 0.2542, 0, 0]], "relaxed_in": "r²SCAN+U+rVV10 (U = 1.7 eV on Mn)", "starting_structure": "a calculated one from the Alexandria database"}, "ground_state": {"method": "r²SCAN+U+rVV10", "program": "dft", "energy_above_hull_meV_per_atom": 2, "magnetic_order": "antiferromagnetic"}, "notes_on_the_results": {"notes": ["The magnetic cell is twice as large as the crystal's primitive cell. That folds the bands, so the next band can be the same one, brought from another wavevector."]}, "run_times": {"this_property": ["r²SCAN+U+rVV10 single point with band energies, 7 runs (20 atoms, 108 k-points, spin-polarised): from 23 s (bands at 1 k-point) to 2.1 min (bands at 320 k-points) on 16 vCPUs (Intel Xeon), summing to 8.5 min.", "BoltzTraP2, band interpolation and Boltzmann transport (20 atoms, 4 bands, 215 irreducible k-points): 4 s on 4 vCPUs (AMD EPYC).", "Together these used 2.3 vCPU-hours."]}}